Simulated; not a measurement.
{"formula": "Ba6Pd2PtAg", "space_group": "R3", "property": "Bader charges", "method": {"name": "r²SCAN, with Bader's analysis of the density", "program": "our DFT code", "known_error": "In our tests on over 100 crystals, our DFT code's and VASP's mean charges of an element differed by 0.01 e in the median, and by about 0.3 e at most, in perchlorates, where our DFT code's match a calculation with all the electrons."}, "notes": ["A Bader charge is not an oxidation state: in a salt it's usually smaller, and in an alloy it also counts how the atoms share the space.", "Our own script averages the atoms' charges, and gives any maximum of the density on a bond between two like atoms of a non-metal or metalloid to those atoms.", "Electrons between the atoms, as in an electride, count as an atom's unless the density has a maximum there.", "The values leave out spin–orbit coupling."], "structure": {"cell": {"a": 7.965, "c": 22.63}, "sites": [["Ba", "9b", -0.0003, 0.3326, 0], ["Ba", "9b", 0.0339, 0.6871, 0.8275], ["Pd", "3a", 0, 0, 0.2529], ["Pd", "3a", 0, 0, 0.7459], ["Pt", "3a", 0, 0, 0.0755], ["Ag", "3a", 0, 0, 0.5739]], "relaxed_in": "r²SCAN", "starting_structure": "a calculated one from the Alexandria database"}, "values": {"mean_charges_e": {"Ba": 1.04, "Pd": -1.6, "Pt": -1.76, "Ag": -1.27}, "mean_basin_volumes_Å3": {"Ba": 38.1, "Pd": 45.6, "Pt": 45.2, "Ag": 49.5}}, "ground_state": {"method": "r²SCAN", "program": "our DFT code", "energy_above_hull_meV_per_atom": 53, "magnetic_order": "none"}, "run_times": {"this_property": ["Our DFT code, r²SCAN single point with Bader charges (10 atoms, 245 k-points): 22 s on 16 vCPUs (AMD EPYC)."]}}